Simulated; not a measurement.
{"series": "Reduction of M(III) with 1 × citrate, at a net charge of 0, to M(II), with no proton", "what_changes": "the element M", "about": "These values are gathered from the members' own records, and the series may have further members that aren't given here. A pair of members is compared in the methods that have both. The methods disagree on it if two put it in opposite orders, each by more than any stated margin, and it's otherwise too close to tell if one is within that margin. Signs are counted likewise. A percentage is null where the mean size is within the margin. Agreement between methods doesn't show that they're right.", "quantities": [{"quantity": "standard potential against the hydrogen electrode, in V, with 12 outer waters", "methods_and_checks": ["Single points in def2-TZVPD and SMD water, with any CCSD(T) in a local approximation (DLPNO) and near its basis limit, on B3LYP-D4's structures and vibrations of the lowest forms that a learned potential proposed, at 25 °C. Any CCSD(T) has ωB97M-V's outer waters. All methods share their arrangements, which scatter by about 6 kJ/mol a solute, so small differences between members may be chance. Against 76 potentials that were measured, or follow from measured constants, ωB97M-V's values with 12 outer waters were 0.20 V off on average (34% of their mean size), with a mean error of +0.12. The other methods' average misses were: PBE0-D3(BJ) 0.19, r²SCAN-D4 0.31, CCSD(T) 0.08 (on 12). Between like-charged cases that differ only in the ion or the ligand, the 104 changes were off by 35% of their measured mean size, and 96% of the 83 of 0.2 V or more had the right sign. Within one oxidation state, the 46 changes were off by 14% of their measured mean size, and 100% of the 35 of 0.2 V or more had the right sign. The check of ωB97M-V, whose marks were 0.3 V, 50% and 85%, was passed."], "members": [{"member": "Fe", "note": "[Fe(C₆H₅O₇)(H₂O)₃] + e⁻ ⇌ [Fe(C₆H₅O₇)(H₂O)₃]⁻.", "ωB97M-V": 0.69, "PBE0-D3(BJ)": 0.57, "r²SCAN-D4": -0.01}, {"member": "Co", "note": "[Co(C₆H₅O₇)(H₂O)₃] + e⁻ ⇌ [Co(C₆H₅O₇)(H₂O)₃]⁻.", "ωB97M-V": 1.2, "PBE0-D3(BJ)": 1.39, "r²SCAN-D4": 0.4}, {"member": "Ru", "note": "[Ru(C₆H₅O₇)(H₂O)₃] + e⁻ ⇌ [Ru(C₆H₅O₇)(H₂O)₃]⁻. Its record lists a doubt.", "ωB97M-V": -0.18, "PBE0-D3(BJ)": -0.33, "r²SCAN-D4": -0.66}], "agreement": {"margin": 0.05, "all methods": {"on_each_member's_sign": {"agree": 2, "disagree": 0, "too_close_to_tell": 1}, "on_each_pair's_order": {"agree": 3, "disagree": 0}}, "PBE0-D3(BJ) against ωB97M-V": {"on_each_member's_sign": {"agree": 3, "disagree": 0}, "on_each_pair's_order": {"agree": 3, "disagree": 0}, "mean_difference": -0.0267, "mean_absolute_difference_as_percent_of_the_mean_size": 22.2, "mean_absolute_difference_in_changes_between_members_as_percent_of_their_mean_size": 24.6}, "r²SCAN-D4 against ωB97M-V": {"on_each_member's_sign": {"agree": 2, "disagree": 0, "too_close_to_tell": 1}, "on_each_pair's_order": {"agree": 3, "disagree": 0}, "mean_difference": -0.66, "mean_absolute_difference_as_percent_of_the_mean_size": 95.7, "mean_absolute_difference_in_changes_between_members_as_percent_of_their_mean_size": 23.2}}}, {"quantity": "standard potential against the hydrogen electrode, in V, with no outer waters", "methods_and_checks": ["Single points in def2-TZVPD and SMD water, with any CCSD(T) in a local approximation (DLPNO) and near its basis limit, on B3LYP-D4's structures and vibrations of the lowest forms that a learned potential proposed, at 25 °C. Each species' form was chosen by ωB97M-V, allowing for outer waters, and so needn't be its lowest without them, or in another method. Against 76 potentials that were measured, or follow from measured constants, ωB97M-V's values with no outer waters were 0.47 V off on average (83% of their mean size), with a mean error of +0.43. The other methods' average misses were: PBE0-D3(BJ) 0.36, r²SCAN-D4 0.27, LC-ωPBE-D3(BJ) 0.44, CCSD(T) 0.29 (on 12). Between like-charged cases that differ only in the ion or the ligand, the 104 changes were off by 29% of their measured mean size, and 99% of the 83 of 0.2 V or more had the right sign. Within one oxidation state, the 46 changes were off by 18% of their measured mean size, and 100% of the 35 of 0.2 V or more had the right sign. The check of ωB97M-V, whose marks were 0.3 V, 50% and 85%, was missed."], "members": [{"member": "Fe", "note": "[Fe(C₆H₅O₇)(H₂O)₃] + e⁻ ⇌ [Fe(C₆H₅O₇)(H₂O)₃]⁻.", "ωB97M-V": 0.77, "PBE0-D3(BJ)": 0.41, "r²SCAN-D4": -0.12, "LC-ωPBE-D3(BJ)": 0.72}, {"member": "Co", "note": "[Co(C₆H₅O₇)(H₂O)₃] + e⁻ ⇌ [Co(C₆H₅O₇)(H₂O)₃]⁻.", "ωB97M-V": 1.43, "PBE0-D3(BJ)": 1.38, "r²SCAN-D4": 0.47, "LC-ωPBE-D3(BJ)": 1.24}, {"member": "Ru", "note": "[Ru(C₆H₅O₇)(H₂O)₃] + e⁻ ⇌ [Ru(C₆H₅O₇)(H₂O)₃]⁻. Its record lists a doubt.", "ωB97M-V": -0.01, "PBE0-D3(BJ)": -0.36, "r²SCAN-D4": -0.65, "LC-ωPBE-D3(BJ)": -0.3}], "agreement": {"margin": 0.05, "all methods": {"on_each_member's_sign": {"agree": 1, "disagree": 1, "too_close_to_tell": 1}, "on_each_pair's_order": {"agree": 3, "disagree": 0}}, "PBE0-D3(BJ) against ωB97M-V": {"on_each_member's_sign": {"agree": 2, "disagree": 0, "too_close_to_tell": 1}, "on_each_pair's_order": {"agree": 3, "disagree": 0}, "mean_difference": -0.253, "mean_absolute_difference_as_percent_of_the_mean_size": 34.4, "mean_absolute_difference_in_changes_between_members_as_percent_of_their_mean_size": 21.5}, "r²SCAN-D4 against ωB97M-V": {"on_each_member's_sign": {"agree": 1, "disagree": 1, "too_close_to_tell": 1}, "on_each_pair's_order": {"agree": 3, "disagree": 0}, "mean_difference": -0.83, "mean_absolute_difference_as_percent_of_the_mean_size": 112.7, "mean_absolute_difference_in_changes_between_members_as_percent_of_their_mean_size": 22.2}, "LC-ωPBE-D3(BJ) against ωB97M-V": {"on_each_member's_sign": {"agree": 2, "disagree": 0, "too_close_to_tell": 1}, "on_each_pair's_order": {"agree": 3, "disagree": 0}, "mean_difference": -0.177, "mean_absolute_difference_as_percent_of_the_mean_size": 24.0, "mean_absolute_difference_in_changes_between_members_as_percent_of_their_mean_size": 16.7}}}]}